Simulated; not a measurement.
{"formula": "Mn3Ru4Al", "space_group": "Pmmm", "property": "magnetic moments under pressure", "method": {"name": "r²SCAN, from cells of slightly less and more volume with the shape and atoms relaxed, at 0 K", "program": "dft", "known_error": "In our tests of r²SCAN on three strongly magnetic metals, the net moment's fall with pressure was within 12% of the measured one in two of them, but three times too small in YFe₂, and in 29 crystals whose d ln m/d ln V was 1 or more, another meta-GGA found no magnetic order in half, and typically differed by a factor of two in the rest."}, "notes": ["r²SCAN can give V, Cr or Mn moments that are too large, or that the real metal lacks, and may then make it far too soft. In one test, on ten metals in which a third or more of the atoms were of those elements and had at least 1 μB, three bulk moduli were 24 to 43% below the measured ones, and the rest within 18%.", "The remaining notes are on the crystal's structure and ground state.", "r²SCAN can give a metal moments that are too large, or that the real one lacks, and can choose the wrong order.", "r²SCAN's large moments on Mn made several metals' volumes over 5% too large in our tests."], "structure": {"cell": {"a": 3.017, "b": 4.202, "c": 8.413}, "sites": [["Mn", "1a", 0, 0, 0], ["Mn", "2r", 0, 0.5, 0.2507], ["Ru", "1f", 0.5, 0.5, 0], ["Ru", "1h", 0.5, 0.5, 0.5], ["Ru", "2s", 0.5, 0, 0.2461], ["Al", "1c", 0, 0, 0.5]], "relaxed_in": "r²SCAN", "starting_structure": "a calculated one from the Alexandria database"}, "values": {"log_moment_slope_with_log_volume": 0.91, "hydrostatic_bulk_modulus_GPa": 211}, "ground_state": {"method": "r²SCAN", "program": "dft", "energy_above_hull_meV_per_atom": 21, "magnetic_order": "ferrimagnetic"}, "notes_on_the_results": {"notes": ["With 2% less and more volume (steps of 0.02 in ln V), and the shape and atoms relaxed, in the same magnetic order, the pressure changes by +4.42 and −4.01 GPa, which is a bulk modulus of 211 GPa. Each 1% of volume changes a by 0.31%, b by 0.34% and c by 0.35%.", "The integral of the spin density's size, which is 1.49 μB per atom, changes by −1.83% when squeezed and by +1.82% when stretched, so d ln m/d ln V is 0.91. The net moment changes by −0.015 and +0.010 μB per formula unit."]}, "run_times": {"this_property": ["r²SCAN relaxation in a fixed cell, 8 runs (8 atoms, 800 k-points, spin-polarised): from 14 s (3 steps) to 32 s (2 steps) on 16 vCPUs, summing to 2.8 min."]}}